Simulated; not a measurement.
{"formula": "Ba3CaAu4", "space_group": "P4/mmm", "property": "Bader charges", "method": {"name": "r²SCAN, with Bader's analysis of the density", "program": "our DFT code", "known_error": "In our tests on over 100 crystals, our DFT code's and VASP's mean charges of an element differed by 0.01 e in the median, and by about 0.3 e at most, in perchlorates, where our DFT code's match a calculation with all the electrons."}, "notes": ["Sites are numbered by element in the order of the structure's list, and are given only where an element's atoms differ by 0.05 e or more.", "A Bader charge is not an oxidation state: in a salt it's usually smaller, and in an alloy it also counts how the atoms share the space.", "Our own script averages the atoms' charges, and gives any maximum of the density on a bond between two like atoms of a non-metal or metalloid to those atoms.", "Electrons between the atoms, as in an electride, count as an atom's unless the density has a maximum there.", "The values leave out spin–orbit coupling."], "structure": {"cell": {"a": 3.899, "c": 15.55}, "sites": [["Ba", "1a", 0, 0, 0], ["Ba", "2g", 0, 0, 0.2614], ["Ca", "1b", 0, 0, 0.5], ["Au", "2h", 0.5, 0.5, 0.1304], ["Au", "2h", 0.5, 0.5, 0.4024]], "relaxed_in": "r²SCAN", "starting_structure": "a calculated one from the Alexandria database"}, "values": {"mean_charges_e": {"Ba": 1.22, "Ca": 1.41, "Au": -1.26}, "charges_of_unlike_sites_e": {"Au1": -1.23, "Au2": -1.3}, "mean_basin_volumes_Å3": {"Ba": 27.1, "Ca": 14.2, "Au": 35.2}}, "ground_state": {"method": "r²SCAN", "program": "our DFT code", "energy_above_hull_meV_per_atom": 41, "magnetic_order": "none"}, "run_times": {"this_property": ["Our DFT code, r²SCAN single point with Bader charges (8 atoms, 392 k-points): 31 s on 4 vCPUs (AMD EPYC)."]}}